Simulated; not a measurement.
{"formula": "Zr3Ir2PtAl3", "space_group": "P-62m", "property": "relaxed structure and formation energy", "method": {"name": "r²SCAN", "program": "dft", "known_error": "On alloys and other crystals with few anions or none in our tests, it missed measured formation enthalpies by 0.05 eV per atom and volumes by 1.5% on average. Its competing phases and elements may have used any of our builds. Put on one zero, their energies agreed within 0.13 meV per atom in nine of ten, but about one magnetic run in fifty ended in another state."}, "notes": ["A learned potential took the relaxation's first steps, and DFT finished it. No distortion of lower symmetry was looked for, except any that an order of spins or orbitals brings, so the crystal may be unstable against one.", "The values with spin–orbit coupling rest on a further run, with no atom moved. All the others leave it out.", "The hull is built from a list of measured and predicted phases of these elements, in the same method. Most of those were relaxed by a learned potential and then loosely by DFT, which in a few left the potential's cell as it was.", "In our tests the cohesive energies of 22 transition metals missed by 0.4 eV per atom on average, and a compound carries its elements' errors in proportion.", "The states at the Fermi level are averaged over about 0.1 eV.", "The formation energy is relative to ω-Zr (lower in r²SCAN than its usual form), fcc Ir, fcc Pt and fcc Al.", "Our list of phases has no other structure of this formula, so none was compared."], "values": {"formation_energy_eV_per_atom": -1.058, "energy_above_hull_meV_per_atom": 9, "cohesive_energy_eV_per_atom": 6.37, "band_gap_eV": 0.0, "states_at_fermi_level_per_eV_per_atom": 0.41, "unenhanced_sommerfeld_coefficient_mJ_per_K2_per_mol_of_atoms": 0.98, "density_g_per_cm3": 9.87, "volume_Å3_per_atom": 17.46, "magnetic_order": "none", "formation_energy_with_spin_orbit_eV_per_atom": -1.054, "band_gap_with_spin_orbit_eV": 0.0, "states_at_fermi_level_with_spin_orbit_per_eV_per_atom": 0.44, "dimensions_of_bonding": 3, "is_polar": false, "nearest_neighbours_Å": {"Pt–Al": 2.57, "Ir–Al": 2.68, "Zr–Ir": 2.8}, "neighbours": {"Zr": "4 Ir at 2.80 Å, 1 Pt at 2.90 Å, 6 Al (2 at 2.98 and 4 at 3.11 Å) and 2 Zr at 3.57 Å", "Ir": "3 Al at 2.68 Å and 6 Zr at 2.80 Å", "Pt": "6 Al at 2.57 Å and 3 Zr at 2.90 Å", "Al": "2 Pt at 2.57 Å, 2 Ir at 2.68 Å and 6 Zr (2 at 2.98 and 4 at 3.11 Å)"}, "shortest_distances_of_other_pairs_Å": {"Al–Al": 3.19, "Ir–Ir": 3.57, "Pt–Pt": 3.57}, "lowest_mixture_of_other_formulas": [{"formula": "ZrIrAl", "space_group": "Pnma", "share_of_atoms": 0.5, "formation_energy_eV_per_atom": -1.024, "structure_is_from": "Alexandria"}, {"formula": "Zr3IrPt2Al3", "space_group": "P-62m", "share_of_atoms": 0.5, "formation_energy_eV_per_atom": -1.11, "structure_is_from": "OQMD"}], "energy_above_that_mixture_meV_per_atom": 9}, "structure": {"cell": {"a": 7.128, "c": 3.571}, "sites": [["Zr", "3f", 0.4074, 0, 0], ["Ir", "2d", "1/3", "2/3", 0.5], ["Pt", "1a", 0, 0, 0], ["Al", "3g", 0.7416, 0, 0.5]], "relaxed_in": "r²SCAN", "before_relaxation": {"source": "a calculated one from the Open Quantum Materials Database", "space_group": "P-62m", "cell": {"a": 7.192, "c": 3.561}, "sites": [["Zr", "3f", 0.4049, 0, 0], ["Ir", "2d", "1/3", "2/3", 0.5], ["Pt", "1a", 0, 0, 0], ["Al", "3g", 0.7397, 0, 0.5]]}}, "notes_on_the_results": {"notes": ["No lower state came from starting with parallel or opposed spins."]}, "run_times": {"relaxation_and_ground_state": ["The learned potential PET-MAD, first guess at the structure, which DFT may not use (9 atoms): 10 s on 4 vCPUs (AMD EPYC).", "r²SCAN single point, 10 runs: from 8 s (9 atoms, 250 k-points, light settings) to 23 s (18 atoms, 5×5×5 k-mesh, spin-polarised, light settings) on 4 vCPUs (AMD EPYC), summing to 2.6 min.", "r²SCAN single point, 2 runs (18 atoms, 180 k-points, spin-polarised, light settings): 20 to 27 s each on 16 vCPUs (AMD EPYC).", "r²SCAN relaxation (9 atoms, 275 k-points, 6 steps): 22 s on 4 vCPUs (AMD EPYC).", "r²SCAN relaxation (9 atoms, 686 k-points, 5 steps): 11 s on 16 vCPUs (AMD EPYC).", "r²SCAN single point with band energies (9 atoms, 396 k-points, bands at 132 k-points): 10 s on 16 vCPUs (AMD EPYC).", "r²SCAN single point with density of states (9 atoms, 128 k-points, 1,024-point k-mesh for the density of states): 19 s on 4 vCPUs (AMD EPYC).", "r²SCAN+SOC single point with density of states (9 atoms, 128 k-points, 1,024-point k-mesh for the density of states): 23 s on 16 vCPUs (AMD EPYC).", "Together these used 38 vCPU-minutes."]}}